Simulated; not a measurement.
{"material": "amorphous In₈₄Sn₆Ga₅Zn₅ oxide", "nominal_atomic_percent": {"Ga": 2.0, "In": 33.53, "O": 60.08, "Sn": 2.4, "Zn": 2.0}, "how_its_cells_were_made": "The learned potential PET-MAD-S 1.6 cooled 6 melts of about 102 atoms (starting temperature 3000 to 3400 K) at 71 to 590 K/ps, with its pressure corrected to DFT's, to 45% of their starting temperature, and then to 300 K in a few ps. VASP, in r²SCAN+rVV10 without spin, then relaxed each glass's atoms and volume at 0 K. Springs kept the hot anions from pairing. So fast a quench leaves more disorder than a real glass has, and the composition may really crystallise or unmix.", "cell": "Number 4 of 6. One cell's values scatter about the glass's.", "atoms_in_the_cell": {"Ga": 2, "In": 34, "O": 62, "Sn": 3, "Zn": 2}, "structure": {"method": "A learned potential's quench, last relaxed in r²SCAN+rVV10 by our DFT code.", "cubic_cell_side_angstrom": 11.056, "positions_angstrom": {"Ga": [[8.31, 3.98, 10.19], [7.99, 10.81, 4.76]], "In": [[0.81, 0.3, 7.38], [4.05, 9.02, 0.37], [0.48, 4.99, 9.15], [9.37, 2.54, 7.6], [8.61, 6.61, 8.33], [2.68, 2.98, 6.82], [1.31, 8.55, 1.53], [5.38, 9.75, 3.83], [3.04, 8.56, 6.34], [2.12, 0.13, 4.32], [5.68, 3.72, 8.25], [5.69, 2.54, 4.72], [8.5, 10.18, 8.03], [10.31, 11.0, 10.45], [2.18, 5.52, 0.83], [7.34, 10.16, 0.81], [5.51, 6.1, 5.9], [2.75, 3.18, 3.06], [4.62, 0.29, 6.68], [2.52, 1.96, 10.3], [0.14, 2.78, 1.17], [1.13, 8.16, 9.21], [3.82, 6.25, 8.73], [6.33, 0.97, 9.76], [7.7, 7.69, 3.11], [9.55, 7.22, 0.4], [5.6, 9.02, 8.62], [6.29, 6.42, 11.06], [4.27, 6.39, 3.19], [10.16, 10.27, 2.67], [8.85, 5.03, 5.85], [8.15, 2.13, 1.6], [10.68, 5.63, 3.07], [10.5, 8.41, 5.47]], "O": [[4.45, 10.15, 2.05], [6.1, 6.34, 2.05], [4.14, 4.78, 7.29], [10.48, 6.88, 9.55], [8.77, 9.7, 6.02], [9.15, 0.33, 1.31], [9.59, 4.37, 8.59], [8.88, 5.85, 1.99], [10.44, 9.17, 0.68], [1.86, 7.22, 7.38], [0.68, 6.91, 4.47], [7.64, 8.11, 0.88], [6.45, 1.08, 0.92], [6.41, 10.95, 7.88], [5.0, 2.38, 6.66], [3.73, 9.88, 7.9], [9.66, 8.4, 3.52], [4.67, 2.27, 9.63], [3.16, 7.45, 1.7], [7.61, 8.36, 8.6], [6.92, 3.93, 0.81], [7.1, 5.33, 7.18], [1.13, 9.97, 2.97], [1.35, 3.84, 10.68], [7.42, 2.79, 9.01], [2.12, 9.21, 10.75], [3.83, 4.73, 1.89], [4.85, 7.6, 10.11], [6.26, 0.35, 5.04], [2.12, 6.32, 9.91], [2.53, 4.03, 4.98], [0.01, 1.99, 6.31], [5.56, 10.12, 10.48], [9.47, 0.62, 4.13], [5.79, 7.74, 4.27], [1.13, 4.32, 2.28], [8.19, 10.8, 10.04], [0.39, 6.68, 1.32], [3.77, 9.98, 5.02], [9.85, 0.76, 8.35], [2.63, 0.99, 6.15], [9.73, 3.12, 2.69], [7.85, 5.9, 4.3], [7.12, 2.83, 3.29], [9.74, 6.79, 6.61], [9.42, 2.85, 11.06], [3.48, 2.28, 1.05], [1.31, 4.56, 7.33], [1.81, 1.86, 8.44], [5.46, 4.7, 4.26], [8.55, 2.95, 5.73], [1.03, 9.76, 5.9], [4.85, 7.51, 7.3], [1.04, 1.79, 3.48], [3.37, 6.71, 5.1], [4.1, 1.64, 3.64], [8.09, 5.83, 10.24], [0.81, 1.06, 0.21], [0.03, 9.8, 8.73], [5.12, 4.97, 9.98], [7.39, 9.88, 3.13], [10.7, 4.5, 4.88]], "Sn": [[1.64, 5.69, 5.72], [7.14, 4.76, 2.77], [10.38, 2.45, 4.5]], "Zn": [[4.91, 3.57, 0.37], [4.7, 1.0, 1.84]]}}, "density": {"method": "The volume that VASP's r²SCAN+rVV10 gave after the learned potential's quench.", "known_error": "It was 4% from the measured density (root mean square) in 45 oxide glasses and dense films.", "g_per_cm3": 6.79}, "thermal_conductivity": {"method": "Calculated by the harmonic theory of Allen and Feldman, in r²SCAN+rVV10 without spin, by our plane-wave PAW DFT code. That relaxed the cell's atoms again at its volume, to 0.003 eV/Å, and found its force constants by perturbation theory, at 500 eV and Γ. They were interpolated to 4×4×4 wavevectors, with the long-ranged forces of the Born charges. A mode's diffusivity sums its couplings to the others by the heat flux, and we gave that sum's delta function a Gaussian's standard deviation of 0.97 meV, which is four spacings of the lower half of the modes. The modes have Bose–Einstein statistics, and the structure is frozen at every temperature. Anharmonicity, the long free paths of sound waves, any electrons' heat and a film's interfaces are left out.", "known_error": "It usually reads low, and it failed its check on films. For about 55 bulk oxide glasses at room temperature, it gave a median 0.8 of the measured value, and 0.65 to 1.1 for eight in ten. About a quarter of those were measured as diffusivities, which we multiplied by our own heat capacities. For 19 oxide and nitride films the median was 0.8 too, but that range was 0.5 to 1.6, and it predicted the changes between one laboratory's films no better than assuming none. In–Zn and In–Ga–Zn oxides read 0.45 to 0.75, and no oxide of Hf or Zr could be checked. Other temperatures are nearly unchecked, and the cold values can be much lower still, as Si₃N₄'s was at 100 K.", "at_300_k_w_per_m_k": 0.823, "along_x_y_and_z_at_300_k_w_per_m_k": [0.793, 0.852, 0.823], "by_temperature_w_per_m_k": {"100 K": 0.456, "150 K": 0.605, "200 K": 0.707, "250 K": 0.776, "300 K": 0.823, "400 K": 0.878, "500 K": 0.908, "600 K": 0.925}}, "dielectric_response": {"method": "Perturbation theory in r²SCAN+rVV10 by our DFT code, on a shifted 2×2×2 mesh, with the ions' part from the harmonic modes at Γ. One soft mode can dominate that part in a cell.", "known_error": "These weren't themselves checked against measurements. In 356 oxide cells both constants were a median 2% above those of a method in VASP, whose static constant erred by about 25% against measured oxides. That one was 1.6 to 1.8 times too high for five of nine films with much La or Zr, and only 0.4 to 0.6 of the four highest measured constants, those of Nb₂O₅, SrTa₂O₆, LaLuO₃ and a bismuth borate.", "electronic_dielectric_constant": 4.49, "static_dielectric_constant": 17.5, "mean_born_charges_e": {"Ga": 2.95, "In": 3.27, "O": -2.15, "Sn": 4.06, "Zn": 2.17}}, "notes_on_the_results": {"remarks": ["1 of the 6 melts showed Bragg peaks at first, and ended amorphous only when cooled again, faster."]}, "run_times": ["r²SCAN+rVV10 relaxation, perturbation theory with a field and Allen–Feldman sums in our DFT code (103 atoms): 751 s on 16 vCPUs (AMD EPYC)."]}